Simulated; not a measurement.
{"formula": "Ca3WO6", "space_group": "P2_1/c", "property": "spin–orbit splittings at the band edges", "method": {"name": "r²SCAN with spin–orbit coupling", "program": "dft", "known_error": "In our tests on 11 semiconductors with no atom heavier than tellurium, r²SCAN's split-off energies were typically 5% under the measured ones (in Carrier and Wei, arXiv:cond-mat/0403409), while its gaps are usually too narrow, and its spin splittings have had only one test against measurement (Sakano et al., arXiv:1205.3005)."}, "notes": ["The bands, and so the gap, were made self-consistent with spin–orbit coupling, with no atom moved.", "The crystal has an inversion, which with time reversal keeps every level twofold, so no band's spins are split.", "Coordinates of k are in the reciprocal axes of the conventional cell.", "The remaining notes are on the crystal's structure and ground state.", "A real form can lie above another if it is made at high pressure or temperature. DFT can also misrank two forms, as r²SCAN puts rutile above anatase, and hcp Co above bcc.", "In a wide-gap oxide of Ti, V, Nb, Ta, Mo or W, the gap in r²SCAN is typically 0 to 15% below the measured edge of absorption, by our tests."], "caution": "The crystal's structure or ground state is in some doubt; see the notes after the results.", "values": {"r²SCAN_gap_without_the_coupling_eV": 3.63, "r²SCAN_gap_with_the_coupling_eV": 3.56, "valence_top_at": "zone-boundary point k = (0.5, 0, 0)", "conduction_bottom_at": "Γ", "valence_spin_splitting_meV": 0, "valence_spin_splitting_coefficient_α_eV_Å": 0, "conduction_spin_splitting_meV": 0, "conduction_spin_splitting_coefficient_α_eV_Å": 0}, "measured": ["Measured: band gap 3.6 eV (powder, diffuse reflectance)."], "structure": {"cell": {"a": 5.527, "b": 5.814, "c": 9.692, "beta": 124.47}, "sites": [["Ca", "2a", 0, 0, 0], ["Ca", "4e", 0.2265, 0.0585, 0.7431], ["W", "2d", 0.5, 0, 0.5], ["O", "4e", 0.1658, 0.1754, 0.4497], ["O", "4e", 0.2609, 0.7251, 0.4279], ["O", "4e", 0.3911, 0.0546, 0.2753]], "relaxed_in": "r²SCAN", "starting_structure": "a measured one from the Crystallography Open Database"}, "ground_state": {"method": "r²SCAN", "program": "dft", "energy_above_hull_meV_per_atom": 8, "magnetic_order": "none"}, "notes_on_the_results": {"notes": ["Without the coupling, neither edge is a threefold level that lies clear of the other bands, so no split-off energy is given.", "The remaining notes are on the crystal's structure and ground state.", "The crystal lies 8 meV per atom above another structure of this formula, one from the Materials Project in space group R-3."]}, "run_times": {"this_property": ["r²SCAN+SOC single point with band energies (20 atoms, 36 k-points, with a search for the band edges): 7.2 min on 16 vCPUs (Intel Xeon)."]}}